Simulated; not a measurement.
{"formula": "Sn3O2F2", "space_group": "Pnma", "property": "spin–orbit splittings at the band edges", "method": {"name": "r²SCAN with spin–orbit coupling", "program": "dft", "known_error": "In our tests on 11 semiconductors with no atom heavier than tellurium, r²SCAN's split-off energies were typically 5% under the measured ones (in Carrier and Wei, arXiv:cond-mat/0403409), while its gaps are usually too narrow, and its spin splittings have had only one test against measurement (Sakano et al., arXiv:1205.3005)."}, "notes": ["The bands, and so the gap, were made self-consistent with spin–orbit coupling, with no atom moved.", "The crystal has an inversion, which with time reversal keeps every level twofold, so no band's spins are split.", "Coordinates of k are in the reciprocal axes of the conventional cell.", "The remaining notes are on the crystal's structure and ground state.", "The gap in r²SCAN+rVV10 is typically 20 to 30% too narrow, by our tests."], "values": {"r²SCAN_gap_without_the_coupling_eV": 2.69, "r²SCAN_gap_with_the_coupling_eV": 2.67, "valence_top_at": "near k = (0, 0.46, 0.5)", "conduction_bottom_at": "near k = (0, 0.44, 0)", "valence_spin_splitting_meV": 0, "valence_spin_splitting_coefficient_α_eV_Å": 0, "conduction_spin_splitting_meV": 0, "conduction_spin_splitting_coefficient_α_eV_Å": 0}, "structure": {"cell": {"a": 12.172, "b": 5.303, "c": 8.648}, "sites": [["Sn", "4c", 0.0829, 0.25, 0.1918], ["Sn", "4c", 0.0678, 0.25, 0.5973], ["Sn", "4c", 0.2812, 0.25, 0.8703], ["O", "8d", 0.0781, 0.0019, 0.3942], ["F", "4c", 0.2481, 0.25, 0.2386], ["F", "4c", 0.3381, 0.25, 0.6458]], "relaxed_in": "r²SCAN+rVV10", "starting_structure": "a calculated one from the Materials Project"}, "ground_state": {"method": "r²SCAN+rVV10", "program": "dft", "energy_above_hull_meV_per_atom": 84, "magnetic_order": "none"}, "notes_on_the_results": {"notes": ["Without the coupling, neither edge is a threefold level that lies clear of the other bands, so no split-off energy is given."]}, "run_times": {"this_property": ["r²SCAN single point (28 atoms, 24 k-points): 15 s on 4 vCPUs (AMD EPYC).", "r²SCAN single point (28 atoms, 105 k-points): 10 s on 16 vCPUs (AMD EPYC).", "r²SCAN single point with band energies, 3 runs (28 atoms, 24 k-points): from 13 s (bands at 27 k-points) to 18 s (bands at 46 k-points) on 16 vCPUs (AMD EPYC), summing to 46 s.", "r²SCAN+SOC single point with band energies (28 atoms, 24 k-points, with a search for the band edges over many further k-points): 30 s on 16 vCPUs (AMD EPYC).", "Together these used 24 vCPU-minutes."]}}